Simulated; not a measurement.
{"formula": "Na2FeReO6", "space_group": "R-3", "property": "altermagnetism and spin splitting", "method": {"name": "r²SCAN+U (U = 2.5 eV on Fe)", "program": "dft", "known_error": "Its classing of a given order agreed with a second analysis for all 137 antiferromagnets in our tests, so it is as sure as the calculated order and structure."}, "notes": ["These values belong to the calculated collinear order, which may well not be the real one, and another order would have others.", "In the calculated order, spins are opposed in half of the Fe–Fe pairs at 5.39 Å and in all at 7.62 Å. The real crystal's pattern can be another.", "The values leave out spin–orbit coupling.", "The remaining notes are on the crystal's structure and ground state.", "In our tests on oxides, the gap in r²SCAN with a U missed measured ones by 0.5 eV on average, and was about as often too wide as too narrow.", "r²SCAN+U can choose the wrong magnetic order, or give one to a crystal that really has none."], "values": {"is_altermagnet": false, "largest_spin_moment_within_a_sphere_μB": 4.0}, "structure": {"cell": {"a": 5.381, "c": 13.214}, "sites": [["Na", "6c", 0, 0, 0.2512], ["Fe", "3a", 0, 0, 0], ["Re", "3b", 0, 0, 0.5], ["O", "18f", 0.0133, 0.4427, 0.2477]], "relaxed_in": "r²SCAN+U (U = 2.5 eV on Fe)", "starting_structure": "a calculated one from the Alexandria database"}, "ground_state": {"method": "r²SCAN+U", "program": "dft", "energy_above_hull_meV_per_atom": 60, "magnetic_order": "antiferromagnetic"}, "notes_on_the_results": {"notes": ["It isn't an altermagnet, since a translation takes one spin's atoms to the other's, which makes the two spins' bands the same at every k-point. None of the orders that were searched is one."]}}